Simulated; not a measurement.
{"formula": "KInP2S7", "space_group": "C2", "property": "spin–orbit splittings at the band edges", "method": {"name": "r²SCAN with spin–orbit coupling", "program": "dft", "known_error": "In our tests on 11 semiconductors with no atom heavier than tellurium, r²SCAN's split-off energies were typically 5% under the measured ones (in Carrier and Wei, arXiv:cond-mat/0403409), while its gaps are usually too narrow, and its spin splittings have had only one test against measurement (Sakano et al., arXiv:1205.3005)."}, "notes": ["The bands, and so the gap, were made self-consistent with spin–orbit coupling, with no atom moved.", "Coordinates of k are in the reciprocal axes of the conventional cell.", "The remaining notes are on the crystal's structure and ground state.", "The gap in r²SCAN+rVV10 is typically 20 to 30% too narrow, by our tests."], "caution": "The crystal's structure or ground state is in some doubt; see the notes after the results.", "structure": {"cell": {"a": 8.742, "b": 9.997, "c": 6.258, "beta": 97.93}, "sites": [["K", "2a", 0, 0, 0], ["In", "2b", 0, 0.4073, 0.5], ["P", "4c", 0.1992, 0.7453, 0.5892], ["S", "2b", 0, 0.8699, 0.5], ["S", "4c", 0.1719, 0.368, 0.1992], ["S", "4c", 0.1457, 0.5831, 0.7572], ["S", "4c", 0.1978, 0.2179, 0.6754]], "relaxed_in": "r²SCAN+rVV10", "starting_structure": "a calculated one from the Alexandria database"}, "values": {"r²SCAN_gap_without_the_coupling_eV": 2.52, "r²SCAN_gap_with_the_coupling_eV": 2.51, "valence_top_at": "Γ", "conduction_bottom_at": "near k = (0.17, 0, −0.21)", "valence_spin_splitting_meV": 0, "valence_spin_splitting_coefficient_α_eV_Å": "under 0.05", "conduction_spin_splitting_meV": 5}, "ground_state": {"method": "r²SCAN+rVV10", "program": "dft", "energy_above_hull_meV_per_atom": 0, "magnetic_order": "none"}, "notes_on_the_results": {"notes": ["Without the coupling, neither edge is a threefold level that lies clear of the other bands, so no split-off energy is given.", "Spins at the valence edge: the band's two branches lie within 1 meV of each other. Near Γ they have no splitting that is linear in k, or one with a coefficient under 0.05 eV Å. The fit gives about 0.041, which is too small to be resolved here.", "Spins at the conduction edge: the band's two branches lie 4.8 meV apart. The edge is a valley away from the k-points at which time reversal makes them meet, so it has no linear coefficient.", "The remaining notes are on the crystal's structure and ground state.", "The crystal's relaxation moved far from the starting structure."]}, "run_times": {"this_property": ["r²SCAN single point, 2 runs (11 atoms): 11 s (36 k-points) and 26 s (150 k-points) on 4 vCPUs (Intel Xeon).", "r²SCAN single point with band energies (11 atoms, 36 k-points, bands at 101 k-points): 12 s on 16 vCPUs (Intel Xeon).", "r²SCAN single point with band energies (11 atoms, 36 k-points, bands at 27 k-points): 27 s on 4 vCPUs (Intel Xeon).", "r²SCAN+SOC single point with band energies (11 atoms, 36 k-points, with a search for the band edges over many further k-points): 30 s on 16 vCPUs (Intel Xeon).", "Together these used 15 vCPU-minutes."]}}